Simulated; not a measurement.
{"formula": "HoRh", "space_group": "Pm-3m", "property": "relaxed structure and ground state", "method": {"name": "LAK", "program": "VASP 6.6.1", "in_general": "The crystal is relaxed with density functional theory in VASP, a plane-wave PAW code, using LAK, a meta-GGA functional, with spin. DFT starts from a learned potential's guess (PET-MAD or PET-OMat) where that lies near the starting structure, and from the starting structure too where the guess goes far. A few collinear magnetic orders are tried wherever a moment survives, and the relaxation keeps the starting symmetry unless such an order lowers it. All this is at 0 K, for perfectly ordered crystals, without zero-point energy, spin–orbit coupling, a Hubbard U or long-range dispersion forces. VASP gives the energies, forces and stresses, and our own optimiser moves the atoms and the cell, with the stress corrected for the finite cutoff.", "caveats": ["Holding 4f in the core can leave false steps in formation energy against La and Lu, which keep it in the valence. We haven't measured them in LAK. A frozen 4f shell overstates the lanthanides' contraction. In our r²SCAN tests against measured cells, insulators' volumes were typically 2% too large with Pr or Nd and 1 to 2% too small with Dy to Tm, against 0.5% too large with Y, La or Lu.", "Our PAW files hold the 4f electrons of Ho in the core, as those of a trivalent ion, so its 4f moments and levels are left out unless a method treats that shell by name."]}, "notes": ["Ho is calculated as trivalent, with its 4f electrons held in the core, so their moment and levels are left out.", "Holding 4f in the core can leave false steps in formation energy against La and Lu, which keep it in the valence. We haven't measured them in LAK. A frozen 4f shell overstates the lanthanides' contraction. In our r²SCAN tests against measured cells, insulators' volumes were typically 2% too large with Pr or Nd and 1 to 2% too small with Dy to Tm, against 0.5% too large with Y, La or Lu."], "values": {"volume_Å3_per_atom": 20.4, "density_g_per_cm3": 10.9, "formation_energy_eV_per_atom": -0.943, "band_gap_eV": 0.0, "magnetic_order_without_4f_moments": "none"}, "structure": {"cell": {"a": 3.442}, "sites": [["Ho", "1a", 0, 0, 0], ["Rh", "1b", 0.5, 0.5, 0.5]], "relaxed_in": "LAK", "starting_structure": "a measured one from the Crystallography Open Database", "before_relaxation": {"space_group": "Pm-3m", "cell": {"a": 3.377}, "sites": [["Ho", "1a", 0, 0, 0], ["Rh", "1b", 0.5, 0.5, 0.5]]}}, "measured": ["Measured at an unlisted temperature: a = 3.377 Å (Chamard-Bois et al., Solid State Communications 10, 685, 1972; COD 1523385). The relaxed volume is 5.9% larger."], "notes_on_the_results": {"notes": ["Relaxed HoRh: space group Pm-3m, 2 atoms in the primitive cell, 20.40 Å³ per atom, 10.90 g/cm³", "Neighbours: Ho has 8 Rh at 2.98 Å and 6 Ho at 3.44 Å. Rh has 8 Ho at 2.98 Å and 6 Rh at 3.44 Å.", "Formation energy: −0.943 eV per atom, from hcp Ho (space group P6_3/mmc, with weak ferromagnetic 5d moments in LAK) and fcc Rh (space group Fm-3m).", "Magnetism: no moments. No lower state came from starting with parallel spins. The first, coarse run had moments, which died in the relaxation. Ho's 4f moment is left out, since its 4f electrons are held in the core.", "Band gap (LAK): none, so it is a metal. The density of states at the Fermi level, averaged over about 0.1 eV, is 0.38 per eV per atom."]}, "run_times": {"this_calculation": ["VASP, LAK single point, 3 runs (2 atoms, light settings): from 25 s (108 k-points, spin-polarised) to 63 s (11×11×11 k-mesh, spin-polarised) on 4 vCPUs (Intel Xeon), summing to 1.9 min.", "The learned potential PET-OMat, finite-difference Hessian to precondition DFT's relaxation, 3 runs (2 atoms): 6 to 8 s each on 4 vCPUs (AMD EPYC), summing to 20 s.", "VASP, LAK relaxation, 3 runs (2 atoms, 3 steps): from 2.1 min to 2.7 min (both of those: 1,372 k-points, spin-polarised) on 4 vCPUs (Intel Xeon), summing to 7.3 min.", "VASP, LAK single point with band energies (2 atoms, 1,024 k-points, bands at 118 k-points): 83 s on 4 vCPUs (Intel Xeon).", "Together these used 44 vCPU-minutes."]}}